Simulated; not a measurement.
{"title": "Br₂ breaking its Br–Br bond, on bare tetragonal SrTiO₃(001), TiO₂-ended", "sort": "an etchant's dissociation", "process": "chemical etching, by neutral molecules or atoms in a vacuum, with no ions, light or solvent", "equation": "the surface + Br₂(g) → Br (on 1 O) + Br (on 1 Ti)", "notation": "A star marks an atom that is bound to the rest of the solid, a dot a dangling bond, and (g) one molecule or atom in the gas.", "surface": "bare tetragonal SrTiO₃(001), TiO₂-ended.", "molecules": ["Br₂, bromine"], "series": [{"series": "A molecule breaks one of its bonds on a bare surface (the surface: bare tetragonal SrTiO₃(001), TiO₂-ended)", "what_changes": "the etchant", "here": "Br₂"}, {"series": "A molecule breaks one of its bonds on a bare surface (the etchant: Br₂)", "what_changes": "the surface and its site", "here": "bare tetragonal SrTiO₃(001), TiO₂-ended"}], "method": {"slab": "The slab was cut from the bulk crystal, with 5 planes, of which the lowest 2 are held. Its back is bare and relaxed. For this record DFT relaxed all but the 40 held atoms of the slab's 104 (Sr₁₆Ti₂₄O₆₄), in a periodic cell of 11.00 by 11.00 Å at 90° (1.21 nm²) that is 25 Å high.", "dft": "Plane-wave PAW DFT, with a cutoff of 540 eV (around which the plane waves fade out), a 2×2 mesh of k-points shifted from Γ by 0.5 and 0.5 of a step, Gaussian smearing of 0.01 eV and a dipole correction. Each gas is one molecule in a box, at the same cutoff. Structures were converged on r²SCAN+rVV10's own forces, to 0.03 eV/Å unless a doubt says otherwise, by our optimiser, in which a learned potential only chooses the next point. Each energy is then a single point with a search for lower electronic states, magnetic ones included. The values in HSE06-D3(BJ), rev-vdW-DF2, RPBE and ωB97M-V are such single points on r²SCAN+rVV10's structures, and not those methods' own minima or saddles. RPBE has no dispersion term, so can put a state that dispersion binds, as it does a large adsorbed molecule, far too high.", "search": "Paths were searched with the potential PET-MAD (PET-MAD-S 1.6, learned from r²SCAN without spin), with D3(BJ) added. From 2 choices of reacting atoms it relaxed 106 poses with the bonds half made, tried to climb from 12 of them to saddles, and drove the bonds from 10 other starts, and found 19 paths, repeats included. 4 of the lowest paths were then tried in DFT. The record gives one that runs downhill from the gas if there is one, and otherwise the lowest, preferring those without side reactions. Each saddle has a negative curvature in DFT, and was followed down on both sides. A lower path, or another reaction altogether, may exist. Any barrier between the gas and the path's start wasn't searched for in DFT. Beside those counts, a second search from 26 new starts, with another learned potential, offered DFT two further paths. The lowest product was sought from poses of the whole gas, and then by 423 relaxations in another learned potential, with the fragments set down at random sites or as in like cases' products. DFT relaxed 2 of the forms that those searches gave. The times that are listed leave out those searches' runs on the potentials.", "zero_point_terms": "They are harmonic, from the vibrations of 12 atoms at and around the reacting bonds, with all the others held.", "warnings": "The optimiser's points go through the program's interface for dynamics, which can warn of a trajectory's energy whenever the search jumps to an unrelated structure. A real change of electronic state at a given structure shows against its single point, and is then listed as a doubt."}, "known_errors": ["This sort of step hasn't been checked against measurements. Where 17 saddles from the same search were set against experiments, mostly for small molecules on silicon and metals, r²SCAN+rVV10's energy from the gas was off by 0.38 eV on average (70% of their mean size), and too low in 16.", "In a random 44 steps with a whole barrier, a harder search from another seed moved that by a mean 0.04 eV (3%), and lowered no highest saddle by over 0.05 eV, but in two it found only a barrier 0.3 or 0.5 eV (5 or 48%) higher. Of eight with a partial or stray path, it lowered one by 1.05 eV (75% of those barriers' mean). Of 11 with no barrier, it gave a saddle in one. ", "Energies are electronic ones, extrapolated to no smearing, with no zero-point, thermal or entropy terms and no spin–orbit coupling. They hold for this slab and coverage, and the slab's size wasn't varied for this case.", "The usual search tries only some starts, at nearby pairs of sites, so for a dissociation it can miss a much easier route, such as an attack from another side or by a farther atom."], "doubts": ["This slab is the plain cut of the crystal's low-temperature form, and leaves out any reconstruction of the real face.", "Some of these results are doubtful; see the notes after them."], "reacting_bonds": {"mechanism_searched": "One Br–Br bond parts. The halves were drawn towards open atoms of the surface, but are free to end anywhere, or to part further.", "site_and_mechanism": "with Br drawn to Ti and Br to O", "bonds_to_break": ["Br105–Br106"], "pairs_that_the_search_drew_together": ["Ti81–Br105", "O89–Br106"]}, "outcome": "One saddle was found on the path.", "values": [{"quantity": "barrier", "definition": "The energy of the saddle less that of the path's start.", "eV": {"r²SCAN+rVV10": 0.28, "HSE06-D3(BJ)": 0.29, "rev-vdW-DF2": 0.28, "RPBE": 0.53, "ωB97M-V": 0.32}, "agreement": "The slab's 4 methods with dispersion span 0.04 eV, or 14% of r²SCAN+rVV10's value.", "zero_point_term_to_add_eV": {"r²SCAN+rVV10": 0.0}}, {"quantity": "saddle's energy from the gas", "definition": "The energy of the saddle less that of the reactants apart. It's negative where the saddle lies below the gas's level.", "eV": {"r²SCAN+rVV10": -0.51, "HSE06-D3(BJ)": -0.53, "rev-vdW-DF2": -0.43, "RPBE": 0.34, "ωB97M-V": -0.14}, "agreement": "The slab's 4 methods with dispersion agree on the sign, and span 0.39 eV, or 76% of r²SCAN+rVV10's value. RPBE, without dispersion, has the opposite sign to r²SCAN+rVV10.", "zero_point_term_to_add_eV": {"r²SCAN+rVV10": 0.02}}, {"quantity": "reverse barrier", "definition": "The energy of the saddle less that of the path's end.", "eV": {"r²SCAN+rVV10": 0.33, "HSE06-D3(BJ)": 0.47, "rev-vdW-DF2": 0.18, "RPBE": 0.23, "ωB97M-V": 0.69}, "agreement": "The slab's 4 methods with dispersion span 0.51 eV, or 155% of r²SCAN+rVV10's value.", "zero_point_term_to_add_eV": {"r²SCAN+rVV10": -0.01}}, {"quantity": "adsorption energy", "definition": "The energy of the path's start less that of the reactants apart. It's negative where the gas binds, before it reacts. Only places near the reacting sites were searched.", "eV": {"r²SCAN+rVV10": -0.79, "HSE06-D3(BJ)": -0.83, "rev-vdW-DF2": -0.71, "RPBE": -0.19, "ωB97M-V": -0.47}, "agreement": "The slab's 4 methods with dispersion agree on the sign, and span 0.36 eV, or 46% of r²SCAN+rVV10's value. RPBE, without dispersion, has the same sign as r²SCAN+rVV10.", "zero_point_term_to_add_eV": {"r²SCAN+rVV10": 0.02}}, {"quantity": "reaction energy", "definition": "The energy of the path's end less that of the reactants apart. It's negative where the step releases energy. The product is the minimum in which this path ends, and may not be the lowest.", "eV": {"r²SCAN+rVV10": -0.85, "HSE06-D3(BJ)": -1.0, "rev-vdW-DF2": -0.61, "RPBE": 0.11, "ωB97M-V": -0.84}, "agreement": "The slab's 4 methods with dispersion agree on the sign, and span 0.39 eV, or 46% of r²SCAN+rVV10's value. RPBE, without dispersion, has the opposite sign to r²SCAN+rVV10.", "zero_point_term_to_add_eV": {"r²SCAN+rVV10": 0.03}}], "rate_constants": {"about": "log₁₀ of rates in s⁻¹ over one saddle at one site, by harmonic transition-state theory. Each takes its method's energies, and r²SCAN+rVV10's quantum vibrations of the atoms that the zero-point terms cover, with those under 50 cm⁻¹ raised to that. The spread is that of the methods with dispersion. It isn't the whole error, since tunnelling, other paths, anharmonic motion and the other atoms' entropy are left out. None is given where a barrier is too low for the theory, or from a molecule that the method binds by under 3kT. They haven't been checked against measurements, and aren't rates of growth or etching.", "tables": [{"of": "From the gas over the saddle. It's for a free site and an ideal gas at 1 Torr, and holds while adsorbed molecules mostly desorb again. None is given where they would mostly fill the site.", "rates": [{"celsius": 25, "log10_per_second": {"r²SCAN+rVV10": null, "HSE06-D3(BJ)": null, "rev-vdW-DF2": null, "RPBE": -5.1, "ωB97M-V": 3.1}}, {"celsius": 250, "log10_per_second": {"r²SCAN+rVV10": null, "HSE06-D3(BJ)": null, "rev-vdW-DF2": null, "RPBE": -2.2, "ωB97M-V": 2.4}}, {"celsius": 600, "log10_per_second": {"r²SCAN+rVV10": 4.3, "HSE06-D3(BJ)": 4.4, "rev-vdW-DF2": 3.8, "RPBE": -0.6, "ωB97M-V": 2.2}, "spread_in_decades": 2.2}]}, {"of": "From the path's start over the saddle. The molecule can desorb instead, so this doesn't rank gases by how readily they react.", "rates": [{"celsius": 25, "log10_per_second": {"r²SCAN+rVV10": 7.4, "HSE06-D3(BJ)": 7.2, "rev-vdW-DF2": 7.5, "RPBE": 3.2, "ωB97M-V": 6.7}, "spread_in_decades": 0.8}, {"celsius": 250, "log10_per_second": {"r²SCAN+rVV10": 9.5, "HSE06-D3(BJ)": 9.4, "rev-vdW-DF2": 9.5, "RPBE": 7.1, "ωB97M-V": 9.1}, "spread_in_decades": 0.4}, {"celsius": 600, "log10_per_second": {"r²SCAN+rVV10": 10.6, "HSE06-D3(BJ)": 10.5, "rev-vdW-DF2": 10.6, "RPBE": null, "ωB97M-V": 10.3}, "spread_in_decades": 0.3}]}, {"of": "Backwards from the path's end over the saddle.", "rates": [{"celsius": 25, "log10_per_second": {"r²SCAN+rVV10": 6.3, "HSE06-D3(BJ)": 4.0, "rev-vdW-DF2": 8.9, "RPBE": 8.0, "ωB97M-V": 0.2}, "spread_in_decades": 8.7}, {"celsius": 250, "log10_per_second": {"r²SCAN+rVV10": 8.7, "HSE06-D3(BJ)": 7.4, "rev-vdW-DF2": 10.2, "RPBE": 9.6, "ωB97M-V": 5.2}, "spread_in_decades": 5.0}, {"celsius": 600, "log10_per_second": {"r²SCAN+rVV10": 9.9, "HSE06-D3(BJ)": 9.2, "rev-vdW-DF2": 10.8, "RPBE": 10.5, "ωB97M-V": 7.9}, "spread_in_decades": 2.9}]}]}, "notes": ["A separate search over sites and conformers found no product of this equation alone that lies more than 0.05 eV below this path's.", "In the potential, 5 of the 19 paths that were found reached the product with no saddle."], "states": {"about": "All of these are r²SCAN+rVV10's, unless a key names another method. An atom's number is its place in the cell, and a bonded neighbour is any atom within about 1.3 times the sum of the covalent radii, which at a saddle can be a mere contact. Energies count from the surface before the step, with any arriving gas far away. An imaginary wavenumber is from DFT's curvature along a direction that the optimiser's model gave, so its size is a lower limit. A slab's gap and edges are those of the whole thin slab at its k-points, surface states and underside included, so they aren't the material's own. Those points omit Γ, so they can overstate even the slab's gap, and serve only to compare states. Where a molecule has no bound empty level, its LUMO is a state of its box. The dipole is the whole cell's, and is positive where its positive end is on top.", "in_order": [{"state": "the surface before the step", "is": "a minimum", "bonded_neighbours_Å": {"Ti81": "O89 1.85, O77 1.85, O101 1.86, O97 2.04, O93 2.05", "O89": "Ti81 1.85, Ti85 2.05, Sr65 2.65, Sr69 2.70"}, "bader_charges_e": {"Ti81": 2.29, "O89": -1.25}, "gap_eV": {"r²SCAN+rVV10": 1.88, "HSE06-D3(BJ)": 3.03}, "band_edges_from_the_vacuum_eV": {"r²SCAN+rVV10": {"highest_filled": -5.65, "lowest_empty": -3.76}, "HSE06-D3(BJ)": {"highest_filled": -6.31, "lowest_empty": -3.28}}, "dipole_e_Å": 0.0}, {"state": "the arriving gas", "is": "a molecule of Br₂", "lengths_Å": {"Br105–Br106": 2.29}, "bonded_neighbours_Å": {"Br105": "Br106 2.29", "Br106": "Br105 2.29"}, "bader_charges_e": {"Br105": 0.0, "Br106": 0.0}, "homo_lumo_gap_eV": {"r²SCAN+rVV10": 2.65, "HSE06-D3(BJ)": 3.71}}, {"state": "the path's start", "is": "a minimum", "energy_eV": -0.79, "lengths_Å": {"Br105–Br106": 2.4, "Ti81–Br105": 5.91, "O89–Br106": 3.31}, "bonded_neighbours_Å": {"Ti81": "O89 1.83, O77 1.86, O101 1.87, O97 2.03, O93 2.07", "O89": "Ti81 1.83, Ti85 2.07, Sr65 2.62, Sr69 2.65", "Br105": "Br106 2.40", "Br106": "Br105 2.40, Ti85 2.74"}, "bader_charges_e": {"Ti81": 2.29, "O89": -1.24, "Br105": -0.2, "Br106": 0.03, "sum over the atoms from the gas": -0.17}, "gap_eV": {"r²SCAN+rVV10": 1.88, "HSE06-D3(BJ)": 3.03}, "dipole_e_Å": -0.46, "other_bonds_since_the_reactants": "Ti85–Br106 formed"}, {"state": "the saddle", "is": "a saddle", "energy_eV": -0.51, "lengths_Å": {"Br105–Br106": 2.45, "Ti81–Br105": 3.24, "O89–Br106": 2.81}, "imaginary_wavenumber_per_cm": 18, "bonded_neighbours_Å": {"Ti81": "O89 1.82, O101 1.85, O77 1.91, O97 2.04, O93 2.09", "O89": "Ti81 1.82, Ti85 2.12, Sr69 2.49, Sr65 2.52", "Br105": "Br106 2.45", "Br106": "Br105 2.45, Ti85 2.76"}, "bader_charges_e": {"Ti81": 2.29, "O89": -1.23, "Br105": -0.26, "Br106": 0.06, "sum over the atoms from the gas": -0.2}, "gap_eV": {"r²SCAN+rVV10": 1.85, "HSE06-D3(BJ)": 2.95}, "dipole_e_Å": -0.3, "other_bonds_since_the_reactants": "Ti85–Br106 formed"}, {"state": "the path's end", "is": "a minimum", "energy_eV": -0.85, "lengths_Å": {"Br105–Br106": 4.06, "Ti81–Br105": 2.43, "O89–Br106": 3.21}, "bonded_neighbours_Å": {"Ti81": "O89 1.85, O101 1.86, O97 2.10, O93 2.13, O77 2.18, Br105 2.43", "O89": "Ti81 1.85, Ti85 2.03, Sr65 2.61, Sr69 2.62", "Br105": "Ti81 2.43", "Br106": "O102 1.83, Ti85 2.91, Ti82 3.11"}, "bader_charges_e": {"Ti81": 2.27, "O89": -1.24, "Br105": -0.6, "Br106": 0.27, "sum over the atoms from the gas": -0.33}, "gap_eV": {"r²SCAN+rVV10": 1.87, "HSE06-D3(BJ)": 3.04}, "dipole_e_Å": -0.36, "other_bonds_since_the_reactants": "Ti82–Br106, Ti85–Br106 and O102–Br106 formed"}]}, "structures": {"about": "Positions in Å of the reacting groups and the atoms that hold them, with the vacuum along +z. The minima and saddles are r²SCAN+rVV10's. The slab is periodic in its plane, so two bonded atoms may be printed a cell apart.", "the path's start": "Sr65 2.71 -0.03 11.97; Sr69 -0.02 2.73 11.94; O77 2.78 2.77 11.84; Ti81 2.66 2.73 13.69; Ti82 2.74 -2.85 13.70; Ti85 -0.13 0.02 13.74; O89 1.41 1.41 13.73; O93 4.19 4.14 13.77; O97 4.16 1.37 13.78; O101 1.43 4.14 13.77; O102 1.44 -1.38 13.76; Br105 0.46 -0.33 18.24; Br106 1.07 -0.97 16.01", "the saddle": "Sr65 2.71 -0.04 11.95; Sr69 -0.03 2.74 11.91; O77 2.85 2.85 11.83; Ti81 2.65 2.75 13.72; Ti82 2.75 -2.86 13.70; Ti85 -0.13 0.00 13.74; O89 1.40 1.45 13.49; O93 4.20 4.14 13.80; O97 4.15 1.36 13.76; O101 1.43 4.14 13.77; O102 1.43 -1.41 13.91; Br105 2.14 2.01 16.84; Br106 1.73 -0.16 15.77", "the path's end": "Sr65 2.73 0.04 11.96; Sr69 0.03 2.76 11.94; O77 2.75 2.75 11.81; Ti81 2.62 2.74 13.99; Ti82 2.84 -2.93 13.69; Ti85 -0.17 0.08 13.71; O89 1.37 1.40 13.73; O93 4.20 4.14 13.69; O97 4.15 1.33 13.70; O101 1.42 4.14 13.72; O102 1.47 -1.31 13.98; Br105 2.80 2.76 16.41; Br106 1.52 -1.04 15.79"}, "notes_on_the_results": {"doubts": ["Another proposed path, which might be lower, came to nothing in DFT. It reacted in another way first."]}, "run_times": ["search for the step's paths with the learned potential PET-MAD and D3(BJ) (106 atoms): 1,139 s on 16 vCPUs (AMD EPYC).", "starts for a second search with the learned potential PET-MAD and D3(BJ) (106 atoms): 508 s on 8 vCPUs (AMD EPYC).", "searches for saddles and their ends with a learned potential, and not DFT (106 atoms): 35 s on one shared H100.", "single points on a second search's paths with the learned potential PET-MAD and D3(BJ) (106 atoms): 115 s on 4 vCPUs (AMD EPYC).", "r²SCAN+rVV10 relaxation, with the learned potential PET-MAD choosing the steps, 6 runs (104 to 106 atoms): 83 to 885 s each on 16 vCPUs (AMD EPYC, AMD EPYC 9755, Intel Xeon 6975P-C).", "r²SCAN+rVV10 single point, with a search for lower electronic states, 9 runs (104 to 106 atoms): 223 to 841 s each on 16 vCPUs (AMD EPYC 9755, Intel Xeon, Intel Xeon 6975P-C, Intel Xeon Platinum 8488C).", "r²SCAN+rVV10 relaxation of a molecule in the DFT code, with the learned potential PET-MAD choosing the steps (2 atoms): 21 s on 8 vCPUs (AMD EPYC).", "r²SCAN+rVV10 single point of a molecule in the DFT code, with a search for lower electronic states (2 atoms): 22 s on 8 vCPUs (AMD EPYC).", "r²SCAN+rVV10 search for saddles and their ends in the DFT code, with the learned potential PET-MAD choosing the steps (106 atoms): 10,856 s on 16 vCPUs (Intel Xeon 6975P-C).", "rev-vdW-DF2 single point of a molecule in the DFT code, with a search for lower electronic states (2 atoms): 17 s on 8 vCPUs (AMD EPYC).", "RPBE single point of a molecule in the DFT code, with a search for lower electronic states (2 atoms): 7 s on 8 vCPUs (AMD EPYC).", "HSE06-D3(BJ) single point of a molecule in the DFT code, with a search for lower electronic states (2 atoms): 16 s on 8 vCPUs (AMD EPYC).", "ωB97M-V single point of a molecule in the DFT code, with a search for lower electronic states (2 atoms): 29 s on 8 vCPUs (AMD EPYC).", "rev-vdW-DF2 single point, with a search for lower electronic states (104 atoms): 107 s on 16 vCPUs (AMD EPYC).", "RPBE single point, with a search for lower electronic states (104 atoms): 116 s on 16 vCPUs (Intel Xeon).", "HSE06-D3(BJ) single point, with a search for lower electronic states (104 atoms): 2,440 s on 16 vCPUs (Intel Xeon).", "ωB97M-V single point, with a search for lower electronic states (104 atoms): 7,190 s on 16 vCPUs (AMD EPYC 9755).", "rev-vdW-DF2 single points on 3 structures in the DFT code, with a search for lower electronic states (106 atoms): 676 s on 16 vCPUs (Intel Xeon).", "RPBE single points on 3 structures in the DFT code, with a search for lower electronic states (106 atoms): 936 s on 16 vCPUs (Intel Xeon).", "HSE06-D3(BJ) single points on 3 structures in the DFT code, with a search for lower electronic states (106 atoms): 3,258 s on 16 vCPUs (AMD EPYC).", "ωB97M-V single points on 3 structures in the DFT code, with a search for lower electronic states (106 atoms): 16,059 s on 16 vCPUs (Intel Xeon).", "r²SCAN+rVV10 force constants by finite differences in the DFT code, 4 runs (104 to 106 atoms): 1,937 to 2,208 s each on 16 vCPUs (AMD EPYC 9755).", "r²SCAN+rVV10 force constants by finite differences in the DFT code (2 atoms): 33 s on 8 vCPUs (AMD EPYC)."]}